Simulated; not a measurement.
{"formula": "Cu3InTe4", "space_group": "P-4m2", "property": "plasma frequency and Fermi velocity", "method": {"name": "r²SCAN+rVV10", "program": "The DFT code and BoltzTraP2 26.3.1", "known_error": "In our tests on 28 metals, its plasma frequencies missed the measured ones by 13% in the median and were mostly too high, most of all in the magnets Fe and FeSn, at 1.7 and 2.6 times the measured."}, "notes": ["BoltzTraP2 interpolated the bands from 243 irreducible k-points. The sums over the Fermi surface are at 300 K, without spin–orbit coupling. The plasma frequency is Drude's, unscreened. All electrons are taken to have one mean free path λ, which isn't calculated. Correlations that make electrons heavier are left out."], "values": {"plasma_frequency_eV": 3.04, "rms_fermi_velocity_1e5_m_per_s": 4.68, "resistivity_times_mean_free_path_1e-16_ohm_m2": 26.2, "lowest_plasma_frequency_eV": 1.99, "highest_plasma_frequency_eV": 3.45, "resistivity_times_mean_free_path_along_best_axis_1e-16_ohm_m2": 20.4, "resistivity_times_mean_free_path_along_worst_axis_1e-16_ohm_m2": 60.9}, "structure": {"cell": {"a": 4.262, "c": 11.912}, "sites": [["Cu", "1a", 0, 0, 0], ["Cu", "2f", 0.5, 0.5, 0.2309], ["In", "1d", 0, 0, 0.5], ["Te", "2g", 0, 0.5, 0.114], ["Te", "2g", 0, 0.5, 0.6521]], "relaxed_in": "r²SCAN+rVV10", "starting_structure": "a calculated one from the Alexandria database"}, "ground_state": {"method": "r²SCAN+rVV10", "program": "dft", "energy_above_hull_meV_per_atom": 36, "magnetic_order": "none"}, "notes_on_the_results": {"notes": ["The plasma frequency is 3.45 eV in the ab plane and 1.99 along c, with a root mean square of 3.04. On their own k-mesh, these sums have 0.44 states per eV and atom at the Fermi level.", "The resistivity times λ is 20.4 × 10⁻¹⁶ Ω m² in the ab plane and 60.9 along c, with a harmonic mean of 26.2."]}, "run_times": {"this_property": ["r²SCAN+rVV10 single point with band energies (8 atoms, 196 k-points, bands at 45 k-points): 26 s on 4 vCPUs (AMD EPYC).", "r²SCAN+rVV10 single point with band energies, 4 runs (8 atoms, 196 k-points): from 14 s (bands at 105 k-points) to 31 s (bands at 320 k-points) on 16 vCPUs (AMD EPYC), summing to 86 s.", "BoltzTraP2, band interpolation and Boltzmann transport, 3 runs (8 atoms, 6 bands): from 2 s (45 irreducible k-points) to 3 s (243 irreducible k-points) on 4 vCPUs (AMD EPYC), summing to 7 s.", "Together these used 25 vCPU-minutes."]}}